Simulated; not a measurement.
{"formula": "SrO2", "space_group": "I4/mmm", "property": "phonon-limited carrier mobility", "of": {"carriers": "electrons"}, "method": {"name": "An attempt at the iterated Boltzmann equation with all phonons and electron–phonon matrix elements in PBEsol at the structure given, dipoles and quadrupoles included, on bands that our own script fitted to HSE06's, without spin–orbit coupling", "program": "ABINIT 10.8.3, and our DFT code for HSE06's bands", "known_error": "In our tests it found imaginary phonons in several crystals that exist at 300 K, among them halides of silver and thallium, and cubic perovskites."}, "notes": ["The remaining notes are on the crystal's structure and ground state.", "A real form can lie above another if it is made at high pressure or temperature. DFT can also misrank two forms, as r²SCAN puts rutile above anatase, and hcp Co above bcc.", "The gap in r²SCAN is typically 20 to 30% too narrow, by our tests."], "caution": "Some of these results are doubtful; see the notes after them.", "values": {"drift_mobility_300K_cm2_per_V_s": null}, "structure": {"cell": {"a": 3.538, "c": 6.674}, "sites": [["Sr", "2a", 0, 0, 0], ["O", "4e", 0, 0, 0.3885]], "relaxed_in": "r²SCAN", "starting_structure": "a measured one from the Crystallography Open Database"}, "ground_state": {"method": "r²SCAN", "program": "our DFT code", "energy_above_hull_meV_per_atom": 9, "magnetic_order": "none"}, "notes_on_the_results": {"notes": ["No value is given, since the crystal has imaginary phonons in PBEsol at this structure, which wasn't relaxed in PBEsol. The crystal may distort, or be held by its atoms' own motion, or PBEsol may be wrong at this structure.", "The run's numbers follow all the same, and may be far off. Its mobility at 300 K came out at 22 cm²/(V s) as a mean over directions, with 28 in the basal plane and 11 along c. The imaginary phonons, which reach about 14i meV, are left out of the scattering. Real phonons near zero energy scatter too strongly, since nothing here stiffens them as the atoms' own motion would at 300 K.", "The electrons lie in one valley at the zone-boundary point k = (0, 0, 1) in the cell's reciprocal vectors. The band's next minimum is 0.34 eV further from the gap, in two valleys near k = (0, 0, 0.58) in the cell's reciprocal vectors. The valleys' places and number are PBEsol's.", "Averaged over the electrons at 300 K, their conductivity mass is 0.60 mₑ as a mean over directions and their density-of-states mass 0.70 mₑ. The mobility and that conductivity mass imply that they lose their momentum every 7.6 fs.", "With PBEsol's gap widened by 1.88 eV to HSE06's, the electronic permittivity is 3.0 as a mean over directions. The highest phonon has 112 meV.", "With a third as many wavevectors for the carriers, the mobility is 41% higher, so the value isn't converged.", "Some of its O atoms are bonded to one another. A carrier can trap itself by changing such a bond's length, which this calculation leaves out, and its mobility would then be far lower.", "The remaining notes are on the crystal's structure and ground state.", "The crystal lies 9 meV per atom above another structure of this formula, one from OQMD in space group C2/c."]}, "run_times": {"this_property": ["ABINIT, PBEsol search for band valleys with its ground state (3 atoms): 1.7 min on 32 vCPUs (AMD EPYC).", "ABINIT, PBEsol DFPT electron–phonon coupling with its ground state and iterative Boltzmann mobilities, completed despite an imaginary phonon (3 atoms, 5×5×5 q-mesh, k-meshes up to 50×50×50 near the band edge): 16 min on 60 vCPUs (AMD EPYC)."]}}